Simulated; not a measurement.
{"formula": "Ag2In2Te3S", "space_group": "C2", "property": "spin–orbit splittings at the band edges", "method": {"name": "r²SCAN with spin–orbit coupling", "program": "dft", "known_error": "In our tests on 11 semiconductors with no atom heavier than tellurium, r²SCAN's split-off energies were typically 5% under the measured ones (in Carrier and Wei, arXiv:cond-mat/0403409), while its gaps are usually too narrow, and its spin splittings have had only one test against measurement (Sakano et al., arXiv:1205.3005)."}, "notes": ["The bands, and so the gap, were made self-consistent with spin–orbit coupling, with no atom moved.", "Coordinates of k are in the reciprocal axes of the conventional cell.", "The remaining notes are on the crystal's structure and ground state.", "r²SCAN+rVV10 puts Cu's and Ag's filled d levels too high, so such a compound's gap is typically 0.6 to 1.1 eV too narrow, and can close.", "With spin–orbit coupling a gap in r²SCAN+rVV10 is usually too narrow, so it needn't be nearer the real one than the gap without."], "caution": "Some of these results are doubtful; see the notes after them.", "structure": {"cell": {"a": 13.755, "b": 6.363, "c": 6.275, "beta": 116.11}, "sites": [["Ag", "4c", 0.1116, 0, 0.8259], ["In", "4c", 0.1214, 0.4683, 0.3818], ["Te", "2a", 0, 0.7342, 0], ["Te", "4c", 0.2482, 0.2222, 0.2358], ["S", "2b", 0, 0.2517, 0.5]], "relaxed_in": "r²SCAN+rVV10", "starting_structure": "a calculated one, made by putting other elements into a structure from the Materials Project or the Crystallography Open Database and relaxing it with the learned potential PET-OMat"}, "values": {"r²SCAN_gap_without_the_coupling_eV": 0.63, "r²SCAN_gap_with_the_coupling_eV": 0.51, "valence_top_at": "near k = (0.01, 0, 0)", "conduction_bottom_at": "near k = (0.01, 0, 0)", "valence_split_off_energy_eV": 0.48, "valence_spin_splitting_meV": 9, "valence_spin_splitting_coefficient_α_eV_Å": 0.52, "conduction_spin_splitting_meV": 8, "conduction_spin_splitting_coefficient_α_eV_Å": 0.74}, "ground_state": {"method": "r²SCAN+rVV10", "program": "dft", "energy_above_hull_meV_per_atom": 22, "magnetic_order": "none"}, "notes_on_the_results": {"notes": ["r²SCAN's gap with the coupling, 0.51 eV, is well under HSE06's with spin–orbit coupling, 0.91, which can make the spin splittings many times too large.", "Without the coupling, the valence edge at Γ has three levels within 178 meV. With it, the second pair of levels there lies 99 meV lower than the first, and the third 548 meV lower. That fits one threefold level which the crystal field has split, with a split-off energy of 483 meV, though the levels' orbitals weren't examined.", "Without the coupling, the conduction edge isn't a threefold level that lies clear of the other bands, so it gets no split-off energy.", "Spins at the valence edge: the band's two branches lie 8.6 meV apart. The edge lies 0.010 Å⁻¹ from Γ, where time reversal makes them meet, and 2.3 meV higher than the band there. Near Γ they part by 2αk, with a linear coefficient α of 0.52 eV Å roughly along [1 0 1], 0.27 roughly along [0 0 1], and 0.16 at right angles to both. The spins mix Rashba's pattern with a radial one. Their component along any one axis makes up at most 71% of their squared length, with each direction of k weighted by its splitting squared.", "Spins at the conduction edge: the band's two branches lie 7.8 meV apart. The edge lies 0.005 Å⁻¹ from Γ, where time reversal makes them meet, and 2.3 meV lower than the band there. Near Γ they part by 2αk, with a linear coefficient α of 0.74 eV Å roughly along [1 0 1], 0.39 roughly along [0 0 1], and next to nothing at right angles to both. The spins circle round the point at right angles to k, in Rashba's pattern. Their component along any one axis makes up at most 78% of their squared length, with each direction of k weighted by its splitting squared."]}, "run_times": {"this_property": ["r²SCAN single point, 2 runs (8 atoms): 12 s (36 k-points) and 26 s (147 k-points) on 4 vCPUs (Intel Xeon).", "r²SCAN single point with band energies (8 atoms, 96 k-points, bands at 141 k-points): 32 s on 16 vCPUs (AMD EPYC).", "r²SCAN single point with band energies (8 atoms, 96 k-points, bands at 5 k-points): 17 s on 4 vCPUs (Intel Xeon).", "r²SCAN+SOC single point with band energies (8 atoms, 60 k-points, with a search for the band edges): 4.3 min on 16 vCPUs (AMD EPYC).", "Together these used 81 vCPU-minutes."]}}